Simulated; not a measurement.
{"formula": "SrCa2Te3", "space_group": "Immm", "property": "point defect", "of": {"defect": "Li on Sr's site"}, "method": {"name": "r²SCAN+rVV10 supercell at one k-point, searched from several starting structures in PBEsol, corrected for its size, and set against HSE06's band edges", "program": "VASP 6.6.1, with our DFT code for the band edges and the permittivity, and pydefect 0.10.1 for the correction", "known_error": "Twenty-four acceptors' levels were 0.26 eV from measured ones on average, and mostly too deep, and localised holes were up to 0.8 eV too deep; formation energies were 0.5 eV off for Schottky and Frenkel pairs, nearly all in halides, and a like calculation of neutral oxygen vacancies was 0.8 eV off."}, "notes": ["Charges from +1 to −1 were calculated, in a supercell of 48 atoms whose images lie 11.2 Å apart. There, at one mean-value k-point, away from Γ, VASP relaxed ten defect structures with PBEsol, and then, with r²SCAN+rVV10, the best at each charge that the defect held. A relaxation stops, often at its first step in the second functional, once it is predicted to gain under 4 meV more in the first or 8 meV in the second, and that gain is counted. One that runs out of steps may have up to 50 meV left. The size correction (after Kumagai and Oba) uses a static permittivity of 11.0 to 11.6 by axis.", "Only the nearest neighbours are listed, so longer bonds may be left out.", "The remaining notes are on the crystal's structure and ground state.", "The gap in r²SCAN+rVV10 is typically 20 to 30% too narrow, by our tests.", "With spin–orbit coupling a gap in r²SCAN+rVV10 is usually too narrow, so it needn't be nearer the real one than the gap without."], "caution": "Some of these results are doubtful; see the notes after them.", "values": {"host_band_gap_eV": 2.33, "stable_charges": [0, -1], "further_charges_may_be_stable": true, "transition_levels": [{"charges": "0/-1", "above_valence_band_eV": 0.13, "below_conduction_band_eV": 2.2}], "formation_energy_with_fermi_level_at_valence_band_top_eV": {"+1": 1.45, "0": 1.05, "-1": 1.18}, "formation_energy_with_fermi_level_in_mid_gap_eV": 0.02, "growth_for_these_energies": {"favours_the_defect": "most", "chemical_potentials_from_elements_at_0_K_eV": {"Li": -1.77, "Sr": -4.08}, "in_equilibrium_with": ["the phases into which the crystal would decompose, in its place", "elemental Te", "solid SrTe from the Materials Project", "solid Li₂Te from the Materials Project"]}, "unpaired_electrons": {"0": 1, "-1": 0}}, "structure": {"cell": {"a": 4.561, "b": 6.472, "c": 13.688}, "sites": [["Sr", "2a", 0, 0, 0], ["Ca", "4i", 0, 0, 0.3345], ["Te", "2d", 0.5, 0, 0.5], ["Te", "4j", 0.5, 0, 0.1738]], "relaxed_in": "r²SCAN+rVV10", "starting_structure": "a calculated one from the Alexandria database"}, "ground_state": {"method": "r²SCAN+rVV10", "program": "our DFT code", "energy_above_hull_meV_per_atom": 11, "magnetic_order": "none"}, "notes_on_the_results": {"notes": ["Aligned by the mean electrostatic potential, HSE06's valence-band top lies 0.24 eV below r²SCAN+rVV10's, and its conduction-band bottom 0.16 eV above r²SCAN+rVV10's, whose gap is 1.92 eV with the supercell's settings. These values leave out spin–orbit coupling, which narrows the ground state's gap by 0.27 eV. Unless it is said below, a deep level stays put while those edges move, so its depth changes by that edge's shift.", "At the level (0/−1) the hole is localised on a single Te (one with 4 Ca, 1 Li and 1 Sr neighbours), though it is at the point of spreading. Its energy is taken from the orbital that it empties, in the distorted cell with that orbital filled, since r²SCAN would spread it out, and moves with the valence-band top from r²SCAN to HSE06. In our tests holes that spread this far over their neighbours came out 0.2 to 0.3 eV too deep in a cell of the usual size. So this acceptor may really be shallow. It isn't known whether the defect can turn positive, since no starting structure put a second hole into the first one's distortion.", "At a charge of −1, it has 6 Te at 3.13 to 3.27 Å, where Sr had 6 Te at 3.24 to 3.30 Å. At a charge of 0 the defect has the localised hole. 41% of its orbital is on one Te, with 14% on another Te nearby. The first Te's 4 bonds to Ca, of 3.13 to 3.20 Å, lengthen by between 0.06 and 0.22 Å, its bond to Li, of 3.19 Å, lengthens by 0.28 Å, and its bond to Sr, of 3.27 Å, lengthens by 0.08 Å.", "At a charge of +1 it or the atoms near it can rearrange, but the best such structure that was found misses being stable by 0.39 eV where it comes nearest: it has 6 Te at 2.82 to 3.44 Å, where Sr had 6 Te at 3.24 to 3.30 Å, and lies 0.6 Å off the site, and one Te atom has moved 1.1 Å towards the defect's site, and two Te have formed a bond of 2.86 Å.", "These energies put the crystal 11 meV per atom above its competing phases of other formulas, which is within the functional's error, so it is taken as level with them, which narrows the chemical potentials' range or fixes them.", "These further numbers aren't settled. The distortion that traps the hole costs 0.34 eV, so that its light would peak at 1.86 eV.", "With the Fermi level less than 1.14 eV below the conduction-band bottom its energy is below zero, so it would form until it had pushed the Fermi level back."]}, "run_times": {"this_property": ["Our DFT code, r²SCAN single point, 2 runs (6 atoms): 6 s (48 k-points) and 11 s (192 k-points) on 4 vCPUs (AMD EPYC).", "Our DFT code, r²SCAN single point with band energies, 3 runs (6 atoms, 48 k-points): from 11 s (bands at 18 k-points) to 15 s (bands at 38 k-points) on 4 vCPUs (AMD EPYC), summing to 39 s.", "Our DFT code, HSE06 single point with band energies (6 atoms, 48 k-points, bands at 2 k-points): 47 s on 16 vCPUs (Intel Xeon).", "Our DFT code, r²SCAN single point with band energies (6 atoms, 135 k-points, bands at 4 k-points): 7 s on 4 vCPUs (Intel Xeon).", "Our DFT code, r²SCAN DFPT Γ-point phonons, permittivity and Born charges with their ground state (6 atoms, 72 k-points, further k-points of its own for the field's response): 32 s on 16 vCPUs (Intel Xeon).", "pydefect, finite-size charge corrections, 16 runs: 2 to 4 s each on 4 vCPUs (AMD EPYC), summing to 40 s.", "Its runs, timed or not, include those on the perfect crystal, and any on an element, but not those behind its hull of competing phases."]}}